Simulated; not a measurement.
{"formula": "Cu2CdSnSe4", "space_group": "I-42m", "property": "relaxed structure and ground state", "method": {"name": "optB88-vdW", "program": "VASP 6.6.1", "in_general": "The crystal is relaxed with density functional theory in VASP, a plane-wave PAW code, using optB88-vdW, a nonlocal van der Waals functional, with spin. DFT starts from a learned potential's guess (PET-MAD or PET-OMat) where that lies near the starting structure, and from the starting structure too where the guess goes far. A few collinear magnetic orders are tried wherever a moment survives, and the relaxation keeps the starting symmetry unless such an order lowers it. All this is at 0 K, for perfectly ordered crystals, without zero-point energy, spin–orbit coupling or a Hubbard U. VASP gives the energies, forces and stresses, and our own optimiser moves the atoms and the cell, with the stress corrected for the finite cutoff."}, "values": {"volume_Å3_per_atom": 25.3, "density_g_per_cm3": 5.53, "formation_energy_eV_per_atom": -0.361, "band_gap_eV": 0.0, "magnetic_order": "none"}, "structure": {"cell": {"a": 5.909, "c": 11.592}, "sites": [["Cu", "4d", 0, 0.5, 0.25], ["Cd", "2a", 0, 0, 0], ["Sn", "2b", 0, 0, 0.5], ["Se", "8i", 0.2457, 0.2457, 0.3589]], "relaxed_in": "optB88-vdW", "starting_structure": "a measured one from the Crystallography Open Database", "before_relaxation": {"space_group": "I-42m", "cell": {"a": 5.834, "c": 11.404}, "sites": [["Cu", "4d", 0, 0.5, 0.25], ["Cd", "2a", 0, 0, 0], ["Sn", "2b", 0, 0, 0.5], ["Se", "8i", 0.2379, 0.2379, 0.3624]]}}, "measured": ["Measured at an unlisted temperature: a = 5.834 Å and c = 11.404 Å (Olekseyuk et al., Journal of Alloys and Compounds 340, 141, 2002; COD 1531985). The relaxed volume is 4.3% larger. In the measured cell, the relaxed fractional coordinates put every atom within 0.08 Å of its measured place."], "notes_on_the_results": {"notes": ["Relaxed Cu₂CdSnSe₄: space group I-42m, 8 atoms in the primitive cell, 25.30 Å³ per atom, 5.53 g/cm³", "Neighbours: Cu has 4 Se at 2.44 Å [CuSe₄ tetrahedron, angles 106 to 118°]. Cd has 4 Se at 2.68 Å [CdSe₄ tetrahedron, angles 105 to 112°]. Sn has 4 Se at 2.63 Å [SnSe₄ tetrahedron, angles 103 to 113°]. Se has 2 Cu at 2.44 Å, 1 Sn at 2.63 Å and 1 Cd at 2.68 Å.", "Formation energy: −0.361 eV per atom, from fcc Cu (space group Fm-3m), hcp Cd (space group P6_3/mmc), grey Sn (space group Fd-3m) and trigonal Se (space group P3_121).", "Magnetism: no moments. No lower state came from starting with parallel spins.", "Band gap (optB88-vdW): none, or under 0.05 eV, as the valence and conduction bands touch or nearly do. They are at most 0.01 eV apart, and the search goes no further. The density of states at the Fermi level, averaged over about 0.1 eV, is under 0.02 per eV per atom."]}, "run_times": {"this_calculation": ["VASP, optB88-vdW single point, 4 runs (8 atoms): from 30 s (147 k-points, light settings) to 3.4 min (245 k-points) on 16 vCPUs, summing to 5.5 min.", "The learned potential PET-OMat, finite-difference Hessian to precondition DFT's relaxation (8 atoms): 9 s on 4 vCPUs (AMD EPYC).", "VASP, optB88-vdW relaxation (8 atoms, 5×5×5 k-mesh, 3 steps): 2.0 min on 16 vCPUs (AMD EPYC).", "VASP, optB88-vdW single point with band energies (8 atoms, 245 k-points, bands at 256 k-points): 8.9 min on 16 vCPUs (AMD EPYC).", "Together these used 4.4 vCPU-hours."]}}